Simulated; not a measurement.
{"formula": "Li3Mn2Cl7", "space_group": "Cmc2_1", "property": "magnetic ground state among collinear orders", "method": {"name": "r²SCAN+U (U = 1.7 eV on Mn)", "program": "dft", "known_error": "On oxides and halides with a U in our tests, it told rightly whether a magnet has a net moment or is an antiferromagnet in 158 of 184, missed measured ordered moments by 0.3 μB on average, and gave an order to 10 of 11 that really have none. Its competing phases and elements may have used any of our builds. Put on one zero, their energies agreed within 0.13 meV per atom in nine of ten, but about one magnetic run in fifty ended in another state."}, "notes": ["The moments are spins alone, and a site's is that within a sphere whose radius is about 0.4 of its atom's shortest bond.", "In our tests on five chlorides and bromides, the gap in r²SCAN with a U was up to 1.5 eV too narrow."], "caution": "Some of these results are doubtful; see the notes after them.", "structure": {"cell": {"a": 22.607, "b": 6.487, "c": 6.655}, "sites": [["Li", "4a", 0, 0.2335, 0], ["Li", "8b", 0.1989, 0.2742, 0.1069], ["Mn", "8b", 0.1066, 0.2517, 0.538], ["Cl", "4a", 0, 0.1202, 0.6204], ["Cl", "8b", 0.0764, 0.4089, 0.2043], ["Cl", "8b", 0.1384, 0.0779, 0.8561], ["Cl", "8b", 0.2097, 0.3812, 0.4711]], "relaxed_in": "r²SCAN+U (U = 1.7 eV on Mn)", "starting_structure": "a calculated one from the Alexandria database"}, "values": {"magnetic_order": "antiferromagnetic", "kind_of_order_is_decided_in_this_method": true, "net_moment_μB_per_formula_unit": 0.0, "site_moments_μB": {"Mn": [4.47, -4.47]}, "list_of_orders": [{"order": "spins opposed in all of the Mn–Mn pairs at 4.63 Å, all at 4.66 Å, all at 4.82 Å, none at 7.25 Å and all at 7.29 Å", "energy_meV_per_magnetic_atom": -21}, {"order": "the ground state's order (spins opposed in all of the Mn–Mn pairs at 4.63 Å, all at 4.66 Å, all at 4.82 Å, all at 7.25 Å and none at 7.29 Å)", "energy_meV_per_magnetic_atom": -21}, {"order": "spins opposed in all of the Mn–Mn pairs at 4.63 Å, all at 4.66 Å, none at 4.82 Å, none at 7.25 Å and all at 7.29 Å", "energy_meV_per_magnetic_atom": -18.2}, {"order": "spins opposed in all of the Mn–Mn pairs at 4.63 Å, all at 4.66 Å, none at 4.82 Å, all at 7.25 Å and none at 7.29 Å", "energy_meV_per_magnetic_atom": -18.1}, {"order": "parallel spins", "energy_meV_per_magnetic_atom": 0}]}, "ground_state": {"method": "r²SCAN+U", "program": "dft", "energy_above_hull_meV_per_atom": 36}, "notes_on_the_results": {"notes": ["By their coarse meshes of k-points, the list's energies can be several meV off.", "Spins are opposed in all of the Mn–Mn pairs at 4.63 Å and in all at 4.66 Å. The spins form (110) layers 1.3 to 1.8 Å apart, two up and two down.", "This is the lowest state found from 19 collinear starts. The list's distances and energies, per Mn, are from rougher runs with fewer k-points, on the structure relaxed from parallel spins. With the full k-points, and relaxed only where that promised a gain, this state lies 21 meV per Mn below parallel spins. Relaxing this order promised next to no gain, so its structure is the one to which the parallel start relaxed. The list leaves out further states, from −13.1 up."]}}